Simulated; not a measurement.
{"formula": "GaAlN2", "space_group": "I-42d", "property": "point defect", "of": {"defect": "N on Ga's site"}, "method": {"name": "r²SCAN supercell at one k-point, searched from several starting structures in PBEsol, corrected for its size, and set against HSE06's band edges", "program": "VASP 6.6.1, with our DFT code for the band edges and the permittivity, and pydefect 0.10.1 for the correction", "known_error": "This sort of defect wasn't checked systematically, but donors' levels deeper than 0.1 eV were 0.4 eV from measured ones on average, and anion vacancies' 0.6 eV; formation energies were 0.5 eV off for Schottky and Frenkel pairs, nearly all in halides, and a like calculation of neutral oxygen vacancies was 0.8 eV off."}, "notes": ["N₂ is taken as no richer than at 1000 K and 1 bar, and all else is at 0 K.", "The remaining notes are on the crystal's structure and ground state.", "The gap in r²SCAN is typically 20 to 30% too narrow, by our tests."], "caution": "Some of these results are doubtful; see the notes after them.", "structure": {"cell": {"a": 4.432, "c": 8.871}, "sites": [["Ga", "4a", 0, 0, 0], ["Al", "4b", 0, 0, 0.5], ["N", "8d", 0.2626, 0.25, 0.125]], "relaxed_in": "r²SCAN", "starting_structure": "a calculated one from the Alexandria database"}, "values": {"host_band_gap_eV": 4.23, "stable_charges": [2, 1, 0, -1, -3], "further_charges_may_be_stable": true, "transition_levels": [{"charges": "+2/+1", "above_valence_band_eV": 0.99, "below_conduction_band_eV": 3.24}, {"charges": "+1/0", "above_valence_band_eV": 2.17, "below_conduction_band_eV": 2.06}, {"charges": "0/-1", "above_valence_band_eV": 2.44, "below_conduction_band_eV": 1.79}, {"charges": "-1/-3", "above_valence_band_eV": 3.91, "below_conduction_band_eV": 0.32}], "formation_energy_with_fermi_level_at_valence_band_top_eV": {"+2": 6.19, "+1": 7.18, "0": 9.36, "-1": 11.8, "-2": 15.75, "-3": 19.62}, "formation_energy_with_fermi_level_in_mid_gap_eV": 9.3, "growth_for_these_energies": {"favours_the_defect": "most", "chemical_potentials_from_elements_at_0_K_eV": {"N": -1.03, "Ga": -0.28}, "in_equilibrium_with": ["the phases into which the crystal would decompose, in its place", "N₂ gas at 1000 K and 1 bar", "solid AlN from the Materials Project"]}, "opposite_growth": {"chemical_potentials_from_elements_at_0_K_eV": {"N": -1.31, "Ga": 0.0}, "in_equilibrium_with": ["the phases into which the crystal would decompose, in its place", "elemental Ga", "solid AlN from the Materials Project"], "adds_to_formation_energy_eV": 0.55}, "unpaired_electrons": {"+2": 0, "+1": 1, "0": 0, "-1": 1, "-3": 1}, "capture_of_a_carrier": {"charge_before": 0, "captures": "hole", "zero_phonon_line_eV": 2.18, "relaxation_energy_eV": 1.24, "mean_phonon_energy_meV": 36, "huang_rhys_factor": 34.6, "classical_barrier_to_nonradiative_capture_eV": 0.18, "emission_peak_if_radiative_eV": 0.94, "emission_width_at_300_K_eV": 0.64}}, "ground_state": {"method": "r²SCAN", "program": "our DFT code", "energy_above_hull_meV_per_atom": 14, "magnetic_order": "none"}, "notes_on_the_results": {"notes": ["Charges from +2 to −4 were calculated, in a supercell of 80 atoms whose images lie 9.9 Å apart. There, at one mean-value k-point, away from Γ, VASP relaxed 24 defect structures with PBEsol, and then, with r²SCAN, the best at each charge that the defect held. A relaxation stops, often at its first step in the second functional, once it is predicted to gain under 4 meV more in the first or 8 meV in the second, and that gain is counted. One that runs out of steps may have up to 50 meV left. The size correction (after Kumagai and Oba) uses a static permittivity of 8.9.", "Aligned by the mean electrostatic potential, HSE06's valence-band top lies 0.62 eV below r²SCAN's, and its conduction-band bottom 0.17 eV above r²SCAN's, whose gap is 3.43 eV with the supercell's settings. Unless it is said below, a deep level stays put while those edges move, so its depth changes by that edge's shift.", "The level (−1/−3) takes more than one electron at once, but there the charge −2 lies 0.04 eV higher, so near that a negative U isn't shown.", "At a charge of +2, it has 4 N at 1.56 Å, where Ga had 4 N at 1.95 Å. At a charge of +1, with one unpaired electron and 79% of the atoms' spin on two N, it has 3 N at 1.50 Å, where Ga had 4 N at 1.95 Å (of which 1 N is now 2.42 Å away), and lies 0.3 Å off the site. At a charge of 0, it has 3 N at 1.55 Å, where Ga had 4 N at 1.95 Å (of which 1 N is now 3.02 Å away), and lies 0.9 Å off the site. At a charge of −1, with one unpaired electron and 62% of the atoms' spin on one N, it has 2 N at 1.49 Å, where Ga had 4 N at 1.95 Å (of which 2 N are now 2.44 to 3.07 Å away), and lies 1.0 Å off the site. At a charge of −3, with one unpaired electron and 64% of the atoms' spin on one N, it has 1 N at 1.44 Å, where Ga had 4 N at 1.95 Å (of which 3 N are now 2.56 to 3.14 Å away), and lies 1.5 Å off the site.", "These energies put the crystal 14 meV per atom above its competing phases of other formulas, which is within the functional's error, so it is taken as level with them, which narrows the chemical potentials' range or fixes them.", "At a charge of 0 the defect can capture a hole from the valence-band top, which frees 2.18 eV. The atoms then move, by 2.5 amu^½ Å in mass-weighted distance, and give 1.24 eV to phonons, so the emission peaks at 0.94 eV. Of that relaxation, 0.17 eV is the correction for the cell's size, mostly for the ions' polarisation beyond it. The motion and its forces are only those within the cell. By the forces that set off that motion, the phonons' mean energy is 36 meV, and so the Huang–Rhys factor is 35. That makes the band 0.49 eV wide at half its height in the cold, and 0.64 eV at 300 K. The two states' parabolas cross 0.18 eV up, which is the classical barrier to capture without light. Any error in HSE06's gap passes into these energies. Stiff modes rule the phonons' mean energy, so the Huang–Rhys factor is a lower bound. In our tests in GaN, this method's emission peaks were 0.15 to 0.9 eV too low.", "With the Fermi level at the valence-band top, the formation energy is 24.95 eV at a charge of −4. By these runs that charge is never stable, and in a larger cell the defect may not keep it.", "The size correction reaches 2.5 eV, so the energy at a charge of −3 is less sure. Only the nearest neighbours are listed, so longer bonds may be left out. HSE06 often makes so wide a gap too narrow, by a few tenths of an eV or, in the widest, by over 2 eV, so levels may lie further from one edge or both than is given, and one just inside the true gap may be missed. The edges' error also passes into the formation energies of charged states, and of those with a shallow or localised carrier.", "The remaining notes are on the crystal's structure and ground state.", "Another structure of this formula, one from the Materials Project in space group P3m1, lies 6 meV per atom below the crystal."]}, "run_times": {"this_property": ["Our DFT code, r²SCAN single point (8 atoms, 5×5×5 k-mesh): 5 s on 4 vCPUs (AMD EPYC).", "Our DFT code, HSE06 single point with band energies (8 atoms, 75 k-points, bands at 1 k-point): 14 s on 16 vCPUs (AMD EPYC).", "Our DFT code, r²SCAN single point with band energies (8 atoms, 245 k-points, bands at 4 k-points): 5 s on 4 vCPUs (AMD EPYC).", "Our DFT code, r²SCAN DFPT Γ-point phonons, permittivity and Born charges with their ground state (8 atoms, 5×5×5 k-mesh, further k-points of its own for the field's response): 22 s on 4 vCPUs (AMD EPYC).", "pydefect, finite-size charge corrections, 28 runs: 2 to 6 s each on 4 vCPUs, summing to 71 s.", "Its runs, timed or not, include those on the perfect crystal, and any on an element, but not those behind its hull of competing phases."]}}